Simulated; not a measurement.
{"formula": "Ta2Ir2GaSb", "space_group": "I-42d", "property": "band gap under pressure", "method": {"name": "r²SCAN, from cells of slightly less and more volume with the shape and atoms relaxed, at 0 K", "program": "dft", "known_error": "In our tests of r²SCAN on nine mostly stiff crystals without moments, the gap's dE/d ln V was on average 1.0 eV from the measured one and its dE/dP 7 meV per GPa, though a soft crystal's error per GPa can be many times that."}, "notes": ["The slopes leave out spin–orbit coupling, which can change them.", "The remaining notes are on the crystal's structure and ground state.", "In an intermetallic compound, boride, carbide or silicide of a transition metal, the gap in r²SCAN can be too wide as well as too narrow."], "caution": "Some of these results are doubtful; see the notes after them.", "structure": {"cell": {"a": 6.103, "c": 12.18}, "sites": [["Ta", "8c", 0, 0, 0.2446], ["Ir", "8d", 0.247, 0.25, 0.125], ["Ga", "4a", 0, 0, 0], ["Sb", "4b", 0, 0, 0.5]], "relaxed_in": "r²SCAN", "starting_structure": "a calculated one from the Open Quantum Materials Database"}, "values": {"gap_slope_with_pressure_meV_per_GPa": -1.1, "gap_slope_with_log_volume_eV": 0.22, "least_direct_gap_slope_with_log_volume_eV": 0.22, "hydrostatic_bulk_modulus_GPa": 202}, "ground_state": {"method": "r²SCAN", "program": "dft", "energy_above_hull_meV_per_atom": 0, "band_gap_eV": 0.94, "band_gap_with_spin_orbit_eV": 0.91, "magnetic_order": "none"}, "notes_on_the_results": {"notes": ["With 2% less and more volume (steps of 0.02 in ln V), and the shape and atoms relaxed, the pressure changes by +4.22 and −3.86 GPa, which is a bulk modulus of 202 GPa. Each 1% of volume changes a by 0.33% and c by 0.34%.", "The r²SCAN gap changes by −5 meV when squeezed and by +4 meV when stretched, so dE/d ln V is 0.22 eV and dE/dP is −1.1 meV per GPa.", "The gap stays direct, so the least direct gap has nearly the same slope.", "A slope of under 1 eV in the volume is within the method's error, so even its sign is unsure."]}, "run_times": {"this_property": ["r²SCAN relaxation in a fixed cell, 5 runs (12 atoms, 200 k-points): from 10 s (1 step) to 22 s (4 steps) on 16 vCPUs (AMD EPYC), summing to 76 s.", "r²SCAN single point with band energies, 3 runs (12 atoms, 5×5×5 k-mesh, bands at 31 k-points): 24 to 28 s each on 4 vCPUs (AMD EPYC), summing to 77 s.", "Together these used 25 vCPU-minutes."]}}